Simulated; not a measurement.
{"formula": "NbRhIrCu", "space_group": "F-43m", "property": "Bader charges", "method": {"name": "r²SCAN, with Bader's analysis of the density", "program": "our DFT code", "known_error": "In our tests on over 100 crystals, our DFT code's and VASP's mean charges of an element differed by 0.01 e in the median, and by about 0.3 e at most, in perchlorates, where our DFT code's match a calculation with all the electrons."}, "notes": ["A Bader charge is not an oxidation state: in a salt it's usually smaller, and in an alloy it also counts how the atoms share the space.", "Our own script averages the atoms' charges, and gives any maximum of the density on a bond between two like atoms of a non-metal or metalloid to those atoms.", "Electrons between the atoms, as in an electride, count as an atom's unless the density has a maximum there.", "The values leave out spin–orbit coupling."], "values": {"mean_charges_e": {"Nb": 1.55, "Rh": -0.59, "Ir": -1.08, "Cu": 0.11}, "mean_basin_volumes_Å3": {"Nb": 11.8, "Rh": 16.1, "Ir": 18.9, "Cu": 10.9}}, "structure": {"cell": {"a": 6.128}, "sites": [["Nb", "4a", 0, 0, 0], ["Rh", "4c", 0.25, 0.25, 0.25], ["Ir", "4d", 0.75, 0.75, 0.75], ["Cu", "4b", 0.5, 0.5, 0.5]], "relaxed_in": "r²SCAN", "starting_structure": "a calculated one from the Alexandria database"}, "ground_state": {"method": "r²SCAN", "program": "our DFT code", "energy_above_hull_meV_per_atom": 54, "magnetic_order": "none"}, "run_times": {"this_property": ["Our DFT code, r²SCAN single point with Bader charges (4 atoms, 15×15×15 k-mesh): 7 s on 4 vCPUs (AMD EPYC)."]}}